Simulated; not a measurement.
{"formula": "Rb2Se3", "space_group": "Cmc2_1", "property": "band gap", "method": {"name": "HSE06, without phonons or spin–orbit coupling, but for the values that name the coupling", "program": "dft", "known_error": "In our tests on 150 semiconductors to which it gave 1 to 4 eV, HSE06 missed the measured gap by 0.3 eV on average, and was up to about 1 eV too narrow in ionic ones."}, "notes": ["HSE06's band edges were sought on its k-mesh, at points where the ground state's bands lie at or near their edges, and where its own levels pointed to a narrower gap. So a place that symmetry doesn't fix is usually taken from those bands, and is only rough.", "Coordinates of k are in the reciprocal axes of the conventional cell."], "structure": {"cell": {"a": 7.766, "b": 10.853, "c": 7.838}, "sites": [["Rb", "4a", 0, 0.0802, 0], ["Rb", "4a", 0, 0.402, 0.2209], ["Se", "4a", 0, 0.2893, 0.6699], ["Se", "8b", 0.2411, 0.3377, 0.8473]], "relaxed_in": "r²SCAN+rVV10", "starting_structure": "a measured one from the Crystallography Open Database"}, "values": {"band_gap_eV": 1.57, "gap_type": "indirect", "valence_top_at": "near k = (0.65, 0.03, 0)", "conduction_bottom_at": "zone-boundary point k = (0, 1, 0)", "least_direct_gap_eV": 1.66, "least_direct_gap_at": "zone-boundary point k = (0, 1, 0)", "band_gap_with_spin_orbit_eV": 1.55}, "ground_state": {"method": "r²SCAN+rVV10", "program": "dft", "energy_above_hull_meV_per_atom": 0, "band_gap_eV": 0.96, "magnetic_order": "none"}, "notes_on_the_results": {"notes": ["At their nearest, the two edges' k-points lie 0.29 Å⁻¹ apart.", "The gap with spin–orbit coupling is HSE06's, less the 0.02 eV that the coupling takes from the gap in r²SCAN on this structure."]}, "run_times": {"this_property": ["HSE06 single point with band energies (10 atoms, 48 k-points, bands at 4 k-points): 58 s on 16 vCPUs (AMD EPYC).", "r²SCAN single point, 2 runs (10 atoms): 8 s (32 k-points) and 18 s (128 k-points) on 4 vCPUs (AMD EPYC).", "r²SCAN single point with band energies (10 atoms, 72 k-points, bands at 76 k-points): 14 s on 16 vCPUs (AMD EPYC).", "r²SCAN single point with band energies, 2 runs (10 atoms, 72 k-points): 18 s (bands at 17 k-points) and 29 s (bands at 27 k-points) on 4 vCPUs (AMD EPYC).", "r²SCAN+SOC single point with band energies (10 atoms, 48 k-points, with a search for the band edges over many further k-points): 47 s on 16 vCPUs (AMD EPYC).", "Together these used 37 vCPU-minutes.", "Of these, the runs added for a study of the band edges with spin–orbit coupling (methods run: r²SCAN, r²SCAN+SOC) used 21 vCPU-minutes.", "A calculation may also rest on runs that weren't added for it."]}}